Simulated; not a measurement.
{"formula": "V2CuGa", "space_group": "P4/mmm", "property": "magnetic ordering temperature, exchange couplings and magnons", "method": {"name": "r²SCAN linear response, with a classical Monte Carlo", "program": "The DFT code and UppASD 6.0.2"}, "notes": ["The spins are turned slightly, with all the electrons free to relax, and the energy is mapped on E = −Σ J e·e over pairs of unit vectors, so a positive J favours parallel spins.", "The Curie–Weiss temperature is much rougher than an ordering temperature, and can have the wrong sign where couplings compete.", "A coupling's neighbours are the number of such pairs that an atom of its first site has, on average.", "The remaining notes are on the crystal's structure and ground state.", "r²SCAN can give a metal moments that are too large, or that the real one lacks, and can choose the wrong order."], "caution": "Some of these results are doubtful; see the notes after them.", "values": {"neel_temperature_K": 991, "mean_field_temperature_K": 1410, "curie_weiss_temperature_K": -1240, "model_keeps_the_order": true, "magnon_bandwidth_meV": 538, "fastest_magnon_speed_km_per_s": 120, "slowest_magnon_speed_km_per_s": 94, "mean_spins_with_what_they_induce_μB": {"V": 1.58}, "chief_couplings": [{"pair": "V–V", "distance_Å": 2.56, "neighbours": 4, "spins": "opposed", "J_meV": -73.6}, {"pair": "V–V", "distance_Å": 3.62, "neighbours": 4, "spins": "parallel", "J_meV": -10.7}, {"pair": "V–V", "distance_Å": 4.07, "neighbours": 2, "spins": "opposed", "J_meV": -1.5}, {"pair": "V–V", "distance_Å": 4.81, "neighbours": 8, "spins": "parallel", "J_meV": 4.0}, {"pair": "V–V", "distance_Å": 5.12, "neighbours": 4, "spins": "parallel", "J_meV": 13.3}, {"pair": "V–V", "distance_Å": 5.45, "neighbours": 4, "spins": "opposed", "J_meV": -4.6}, {"pair": "V–V", "distance_Å": 5.45, "neighbours": 4, "spins": "opposed", "J_meV": -2.8}, {"pair": "V–V", "distance_Å": 5.72, "neighbours": 8, "spins": "opposed", "J_meV": -3.3}]}, "structure": {"cell": {"a": 3.619, "c": 4.074}, "sites": [["V", "2e", 0, 0.5, 0.5], ["Cu", "1a", 0, 0, 0], ["Ga", "1c", 0.5, 0.5, 0]], "relaxed_in": "r²SCAN", "starting_structure": "a calculated one from the Alexandria database"}, "ground_state": {"method": "r²SCAN", "program": "dft", "energy_above_hull_meV_per_atom": 0, "magnetic_order": "antiferromagnetic"}, "notes_on_the_results": {"notes": ["The state that began with all its spins parallel has lost its moments, and lies 128 meV per spin above this order in r²SCAN, which is far less than parallel spins do in the model. So its spins don't follow the model, and none of these values can be relied on.", "In this calculation it is a metal.", "All of one atom's couplings add up to: V +363 meV. In such a sum each counts as positive where it favours this order. The model fades them out between 12 and 24 Å, and each sum is of the faded ones, though the chief couplings are given whole. In the model, parallel spins lie 341 meV per spin above this order, with the structure held.", "In the model this order is stable against every small turn, so no spiral, canting or other order lies lower.", "The magnons are from linear spin-wave theory without anisotropy. The higher magnons would be broadened by the electrons' spin flips.", "The response is on a k-mesh of 1,000 points, with a smearing of 0.1 eV.", "A metal's distant couplings converge slowly. In our test on 142 metals of up to 16 atoms, by the force theorem, a k-mesh 1.5 times as fine, with the couplings faded out by 36 Å, changed the mean-field temperature by a median 1%. It changed those stiffnesses and magnon speeds that we would give as values by a median 3%, and one in ten by over 14%, and it reversed the order's stability against small turns in 9 of the metals."]}, "run_times": {"this_property": ["r²SCAN single point (8 atoms, 128 k-points, spin-polarised, light settings): 7 s on 4 vCPUs (AMD EPYC).", "r²SCAN single point with exchange couplings (8 atoms, 1,000 k-points, spin-polarised): 11 min on 4 vCPUs (Intel Xeon).", "UppASD, classical Heisenberg Monte Carlo temperature scan with the model's ground state and spin waves (4 spins and 4,332 couplings per cell, supercells of some thousands of spins): 8.9 min on 4 vCPUs (AMD EPYC).", "Together these used 82 vCPU-minutes."]}}